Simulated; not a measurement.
{"formula": "Co2RhIr9", "space_group": "P4/mmm", "property": "magnetic ground state among collinear orders", "method": {"name": "r²SCAN", "program": "dft", "known_error": "On metals of V to Ni other than oxides and halides in our tests, it told rightly whether a magnet has a net moment or is an antiferromagnet in 82 of 96, made strong magnets' net moments 14% too large on average, and gave moments to 13 of 22 that have no magnetic order. Its competing phases and elements may have used any of our builds. Put on one zero, their energies agreed within 0.13 meV per atom in nine of ten, but about one magnetic run in fifty ended in another state."}, "notes": ["The moments are spins alone, and a site's is that within a sphere whose radius is about 0.4 of its atom's shortest bond.", "The values with spin–orbit coupling rest on a further run, with no atom moved and the spins started along c. All the others leave it out.", "r²SCAN puts the magnetic metals Cr, Fe and Co too low in energy beside many of their compounds, so one that has been made can seem unstable, most of all where that element is among its competing phases.", "Plain r²SCAN's moments in the antiferromagnetic metals that we tested were about right where the measured ones are large, but 1 to 2 μB too high where those are about 2 μB or less. Plain r²SCAN also gives moments, small or large, to many metals that have no magnetic order."], "caution": "Some of these results are doubtful; see the notes after them.", "structure": {"cell": {"a": 3.802, "c": 11.389}, "sites": [["Co", "2g", 0, 0, 0.3351], ["Rh", "1a", 0, 0, 0], ["Ir", "1c", 0.5, 0.5, 0], ["Ir", "2e", 0, 0.5, 0.5], ["Ir", "2h", 0.5, 0.5, 0.3344], ["Ir", "4i", 0, 0.5, 0.169]], "relaxed_in": "r²SCAN", "starting_structure": "a calculated one from the Alexandria database"}, "values": {"magnetic_order": "antiferromagnetic", "kind_of_order_is_decided_in_this_method": true, "net_moment_μB_per_formula_unit": 0.0, "site_moments_μB": {"Co": [2.05, -2.05], "Rh": [0.04, -0.04]}, "with_spin_orbit": {"sizes_of_spin_moments_μB": {"Co": 1.98}}, "without_it_on_the_same_k_points": {"sizes_of_spin_moments_μB": {"Co": 2.03}}, "list_of_orders": [{"order": "the ground state's order (spins opposed in 3/5 of the Co–Co pairs at 3.80 Å and none at 7.58 Å)", "energy_meV_per_magnetic_atom": -63}, {"order": "spins opposed in 2/5 of the Co–Co pairs at 3.80 Å and none at 7.58 Å", "energy_meV_per_magnetic_atom": -54}, {"order": "spins opposed in 3/5 of the Co–Co pairs at 3.80 Å and all at 7.58 Å", "energy_meV_per_magnetic_atom": -32}, {"order": "spins opposed in 2/5 of the Co–Co pairs at 3.80 Å and all at 7.58 Å", "energy_meV_per_magnetic_atom": -28}, {"order": "parallel spins", "energy_meV_per_magnetic_atom": 0}, {"order": "spins opposed in all of the Co–Co pairs at 3.80 Å and none at 7.58 Å", "energy_meV_per_magnetic_atom": 64}]}, "ground_state": {"method": "r²SCAN", "program": "dft", "energy_above_hull_meV_per_atom": 35}, "notes_on_the_results": {"notes": ["By their coarse meshes of k-points, the list's energies can be several meV off.", "Spins are opposed in all of the Co–Co pairs at 3.76 Å and in half at 3.80 Å. The spins form (101) layers 1.2 to 2.4 Å apart, two up and two down.", "This is the lowest state found from 14 collinear starts. The list's distances and energies, per Co, are from rougher runs with fewer k-points, on the structure relaxed from parallel spins. With the two compared states relaxed and with the full k-points, this state lies 62 meV per Co below parallel spins. The list leaves out further states, from −21 up."]}}